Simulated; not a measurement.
{"title": "A matched pair for the selective deposition of HfO₂: Hf(MeCp)₂Me₂, with no inhibitor, on oxidised Ru and on SiO₂", "precursor": "Hf(MeCp)₂Me₂ [dimethylbis(methylcyclopentadienyl)hafnium]", "series": ["Selective deposition: Hf(MeCp)₂Me₂ [dimethylbis(methylcyclopentadienyl)hafnium], with no inhibitor, on two surfaces. The first is each member in turn, and the second is amorphous SiO₂ with 4.1 OH per nm²", "Selective deposition: each precursor, with no inhibitor, on two surfaces. The first is a disordered RuO₂ layer on Ru(0001), with 3.8 OH per nm² (a model of ruthenium's native oxide), and the second is amorphous SiO₂ with 4.1 OH per nm²"], "method": "Plane-wave PAW DFT, on periodic slabs. Learned potentials quenched any glass and proposed the poses and paths, and r²SCAN+rVV10 refined the lowest, so it gives the structures, bond lengths and charges. The other functionals' energies are single points on those structures, with hybrids only where the slab has a gap. A lower pose or path may exist, and only a few sorts of first reaction were searched.", "known_errors": "Such calculations failed our test of whether they predict a measured selectivity. A kinetic rule, which we fixed beforehand, turned their energies into a call of growth on one surface, on the other, or with no selectivity. It was right for 22 of 50 published cases (44%), where always saying “no selectivity” is right for 25. Of the 25 selective cases it got 6 and had 3 backwards, and it called 9 of the other 25 selective. Where all the functionals agreed it was right for 19 of 38. On 24 further cases it got 11, as does that same guess. This tests the slabs, the energies and that rule together, and says nothing of any one energy's accuracy. The simpler comparisons of rates that are given here weren't tested themselves, and neither they nor the methods' agreement should be read as a forecast of whether or where a film grows. Each surface is one small, ideal patch, which is taken to stay as it is. A rate is that of the most reactive site that was found, however scarce, so a face with few such sites can seem as reactive as one with many. Steps, grain boundaries, dirt, later reactions, the precursor's decomposition in the gas and the growth of nuclei are left out, so a ratio of first steps' rates isn't a film's selectivity. This method's transition states missed our check against measurements: r²SCAN+rVV10 put 18 of 19, mostly of small molecules on silicon and metals, lower against the gas than experiments do, and was off by 0.38 eV on average (76% of their mean size, or 3.7 decades in a rate at 250 °C), and rev-vdW-DF2 by 0.30 eV (59%). A second check judged r²SCAN+rVV10's mean errors by pass marks that we fixed beforehand. Its measurements are mostly of small molecules, and its desorptions mostly of weakly bound ones, near 200 K. The 55 free-energy barriers to desorption from metals were 22% off, mostly too high, which passes, but is no better than guessing one value for all (rev-vdW-DF2 was 30% off, mostly too low, and misses). Without Au and Ag r²SCAN+rVV10's error is 32%, which would miss. The 31 on bare oxides and graphite were 18% off, which passes (rev-vdW-DF2 was 29% off, and misses). The 20 prefactors of desorption were 1.5 decades off, mostly too high, which only just passes, but is no better than guessing one value for all. The 16 free-energy barriers to a first reaction on metals were 26% off, mostly too low, which misses (rev-vdW-DF2 was 26% off, mostly too low, and misses). The 14 free-energy barriers to a layer's decomposition on metals were 51% off, mostly too high, which misses, and is no better than guessing one value for all (rev-vdW-DF2 was 50% off, and misses). The worst was four times too high, in a perfect layer that left its fragments no free site, and 3 more layers gave no value. The 10 chances that a precursor reacts at a collision were 4.2 decades off, too high in 8, which misses, and is no better than guessing one value for all (rev-vdW-DF2 was 4.0 decades off, too high in 8, and misses). About half of those references are our estimates from the dose that saturates a face, whereas the calculation is for its best site. The 12 chances that H₂ or CH₄ reacts at a collision with a metal were 1.6 decades off, too high in 12, which passes (rev-vdW-DF2 was 1.0 decades off, too high in 10, and passes). The 43 full layers' densities were 27% off, which misses. On metals the outcome was right for 42 of 43 molecules that react on heating, and 18 of 27 that leave whole, which misses. Another 5 of its slowest cases hadn't ended. No rate was checked for a precursor of Mo, Ru or Hf, on a native oxide, or for any precursor on a layer. The SiO₂ slab isn't in its lowest form. The values here count from the slab as it was prepared, unless they say otherwise.", "definitions": "Energies are electronic ones, in eV, with no zero-point term. A binding energy, a top and a reaction energy count from the surface and the molecule apart, and are negative where they lie lower. A reaction's top is its highest saddle, or what stands in for one, and its products may lie higher still. Its barrier is that top above the whole molecule's bound state, as it's given. No barrier was searched between that state and the gas or a path's start, so the desorption barrier is taken as the binding's size. A reaction's values are those of the site where its path was followed, and its product may lie lower at another. A table of the fastest reaction's rates takes each method's own fastest at each temperature. A star marks what is bound to the surface, and ·H a molecule or ligand that has taken up a hydrogen.", "rates": {"about": "Rates are by transition-state theory, from each named method's energies on r²SCAN+rVV10's structures, with a value for each temperature. The spread is the range of the methods' logarithms. rev-vdW-DF2 and optB88-vdW are close kin, so their agreement shows little. Gases are ideal, with their translation, rigid rotation, symmetry number and spin. Calculated vibrations are r²SCAN+rVV10's harmonic ones, of the whole molecule and of the surface's light atoms that it engages. A small imaginary one counts as real, and any under 50 cm⁻¹ is raised to that. Estimated vibrations come from a rule of ours, which turns a gas's rigid motions into soft vibrations and is fitted to calculated ones, so their prefactors are only typical ones. On 919 calculated states, most of them outside that fit, it misses the free energy's thermal part by 12% on average (about 13-fold in a rate at 280 °C), and by far more with bulky ligands, so it's shifted to match a like calculated state where there is one. Every site is taken to cover 0.2 nm², to match the calculated one, to ignore its neighbours and to trap each molecule that strikes it while it's empty. Desorption follows from that by detailed balance. “At once” marks a constant over kT/h, about 10¹³ s⁻¹, where this theory fails and no spread is given. A reaction's rate is how fast an unreacted site is converted for good, if that were its only reaction. A product can fall back until its by-product leaves, or until a further step uses it up, which is assumed to take a second. Only the time that a site spends unreacted is counted, so a rate can exceed that step's. A reaction with no barrier, whose product lies below the bound molecule, is taken straight from the gas, with no wait as that molecule, so its rate is an upper limit. The rate includes the wait for a molecule, so it can't exceed the collisions, and methods that all reach that limit may still differ on the barrier. Tunnelling, other conformers and a weakly bound molecule's free gliding are left out, so the spread isn't the whole error. These are single steps on an ideal face, and not rates of growth.", "celsius": [150, 250, 350], "pressures_Pa": {"precursor": 10}}, "surfaces": {"oxidised Ru": {"is": "a disordered RuO₂ layer on Ru(0001), with 3.8 OH per nm² (a model of ruthenium's native oxide)", "note": "This is one patch of 1.6 nm², whose sites differ from each other and from other patches', and it has many forms of much the same energy. Its thickness and oxygen content were set, and not calculated. In r²SCAN+rVV10 some of its Ru have weak moments, which weren't checked against a measurement.", "work_function_eV": {"r²SCAN+rVV10": 5.54}}, "SiO₂": {"is": "amorphous SiO₂ with 4.1 OH per nm²", "note": "This is one patch of 1.5 nm² of one glass, whose sites differ from each other and from other patches'. It has strained small rings, and hollows about 5 Å deep.", "slab's_band_edges_from_the_vacuum_eV": {"r²SCAN+rVV10": {"highest_filled": -8.15, "lowest_empty": -1.93}, "HSE06-D3(BJ)": {"highest_filled": -9.09, "lowest_empty": -1.75}}}}, "precursor_on_the_clean_surfaces": {"oxidised Ru": {"cell": "1.57 nm², 132 atoms before the gas, 1×1 k-points and 540 eV", "whole_molecule": {"shortest_distances_Å": {"its C to the face's Ru": 2.12}, "its_most_stretched_bond": "Hf–C, by 10%", "bader_charge_of_the_bound_molecule_e": 0.55, "binding_energy_eV": {"r²SCAN+rVV10": -1.83, "rev-vdW-DF2": -1.39, "optB88-vdW": -1.72, "spread": "0.44 eV (24%)"}, "vibrations": "calculated", "desorption": {"log10_prefactor_per_second_at_250_C": 19.3, "log10_rate_constant_per_second": {"r²SCAN+rVV10": [-0.9, 3.0, 5.6], "rev-vdW-DF2": [4.4, 7.3, 9.2], "optB88-vdW": [0.4, 4.1, 6.5], "spread": [5.3, 4.3, 3.6]}}}, "fastest_reaction_by_r²SCAN+rVV10_at_250_C": {"equation": "Hf(MeCp)₂Me₂ → Hf(MeCp)₂Me* + Me*", "doubts": ["Some of these results are doubtful; see the notes after them."], "sort": "scission of its Hf–Me bond", "bader_charge_of_the_gas's_atoms_at_its_end_e": 0.71, "reaction_energy_eV": {"r²SCAN+rVV10": -2.73, "rev-vdW-DF2": -2.28, "optB88-vdW": -2.63, "spread": "0.45 eV (16%)"}, "vibrations": "calculated", "notes_on_the_results": {"doubts": ["No barrier was found on the path to its product, so its rate is an upper limit."]}}}}, "comparison": {"about": "These are calculated steps on ideal slabs, and no forecast of whether or where a film grows, even where the methods agree. A rule that we built on such steps called 22 of 50 published cases of selective deposition rightly (44%), where always saying “no selectivity” gets 25. What follows comes from the same states as the rates above. The precursor's uptake is how often an empty site gains it for at least a second. Where the bound molecule stays that long, every collision is assumed to count, less any that a calculated saddle before that state turns back. Otherwise it's the collisions times the chance of its likeliest reaction that leaves its central atom there. It has a range where a product can fall back or carry that atom off, or where the whole molecule, if it ignored its neighbours, would fill most sites but leaves within a second, as the further step that uses that state up takes a second or no time. Where r²SCAN+rVV10 has a by-product leave within that second, its calculated exit is the further step, and gives no range.", "log10_of_the_precursor's_uptake_on_oxidised Ru_over_that_on_SiO₂": {"r²SCAN+rVV10": [0.7, 1.7, 2.4], "rev-vdW-DF2": [1.4, 2.3, "0.9 to 2.9"], "optB88-vdW": [0.0, 0.1, 0.4], "spread": [1.4, 2.2, 2.5]}, "at_250_C": "By r²SCAN+rVV10, on oxidised Ru the precursor is taken up by reacting (Hf(MeCp)₂Me₂ → Hf(MeCp)₂Me* + Me*), at about 10^4 s⁻¹. On oxidised Ru DFT didn't search for a barrier on the way to that path's start, so the rate may be too high. On SiO₂ the precursor is taken up by reacting (O–H* + Hf(MeCp)₂Me₂ → O–Hf(MeCp)₂Me* + CH₄), at about 10^2 s⁻¹. Its calculated uptake is at least tenfold faster on oxidised Ru by r²SCAN+rVV10 and rev-vdW-DF2, but within tenfold on the two by optB88-vdW. It's over 1 s⁻¹ on both by all 3 methods."}, "run_times": {"about": "Measured hours of all the calculations that this pair draws on, most of which other records share. A card is a GPU.", "programs": ["dft", "dft", "PET-MAD-S 1.6.0", "PET-OMat-S 1.0.0", "dft-python", "simple-dftd3 1.7"], "r²SCAN+rVV10": {"core_hours": 2952.25, "card_hours": 0.55}, "rev-vdW-DF2": {"core_hours": 26.23}, "optB88-vdW": {"core_hours": 39.32}, "HSE06-D3(BJ)": {"core_hours": 1.34, "card_hours": 0.05}, "ωB97M-V": {"core_hours": 5.69, "card_hours": 0.12}, "searches, and other runs": {"core_hours": 1071.57, "card_hours": 0.08}}}